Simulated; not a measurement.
{"formula": "CoSb2F12", "space_group": "P-1", "property": "Mössbauer parameters", "of": {"nucleus": "121Sb"}, "method": {"name": "r²SCAN+rVV10", "program": "dft", "known_error": "In our tests its isomer shifts missed 16 measured ones by 0.5 mm/s on average, and its quadrupole couplings missed 83 measured ones of various elements, three of them Sb's, by 10% in the median."}, "notes": ["The parameters are for atoms at rest. Velocities are for the γ ray of 37.13 keV. They are calculated without the U, on the structure and in the magnetic order that r²SCAN+U+rVV10 gave. The coupling is eQVzz, for the ground level's tabulated quadrupole moment Q of −543 mb (Stone, IAEA, INDC(NDS)-0833, 2021).", "The hyperfine field rests on the calculated magnetic order, leaves out its orbital and dipolar parts, and isn't given as a value. At Sb in Pd₂MnSb it was 15% too large (Phys. Rev. C 13, OSTI 7362589).", "The isomer shift is against InSb, from the density at the nucleus by a straight line that is fitted to the measured shifts of 16 sites. In our tests that line put InSb itself at +0.47 mm/s, and not at zero. How well it ranks similar crystals hasn't been tested.", "Spin–orbit coupling is left out, which can move the gradients at and beside Sb. In our tests it moved some heavy elements' by next to nothing, and Bi's in Bi₂Se₃ by over half.", "The gradients are those of the magnetic state, whose order, uneven filling of the orbitals or slight distortion can give a site a gradient or an asymmetry that the structure's symmetry forbids.", "The remaining notes are on the crystal's structure and ground state.", "In our tests on five chlorides and bromides, the gap in r²SCAN with a U was up to 1.5 eV too narrow. We have tested no fluoride, whose gap may be several eV too narrow.", "r²SCAN+U+rVV10 can choose the wrong magnetic order, or give one to a crystal that really has none."], "caution": "The crystal's structure or ground state is in some doubt; see the notes after the results.", "structure": {"cell": {"a": 4.948, "b": 5.365, "c": 8.515, "alpha": 74.48, "beta": 89.87, "gamma": 62.85}, "sites": [["Co", "1a", 0, 0, 0], ["Sb", "2i", 0.2616, 0.5109, 0.7323], ["F", "2i", 0.0354, 0.2583, 0.4499], ["F", "2i", -0.0016, 0.7318, 0.8698], ["F", "2i", 0.0683, 0.2626, 0.7987], ["F", "2i", 0.463, 0.7441, 0.061], ["F", "2i", 0.453, 0.7439, 0.7138], ["F", "2i", 0.4606, 0.7458, 0.3699]], "relaxed_in": "r²SCAN+U+rVV10 (U = 2.3 eV on Co)", "starting_structure": "a guess, made by putting other elements into another crystal's structure, and relaxing or resizing it with learned potentials"}, "values": {"sites": {"Sb": {"isomer_shift_mm_per_s": 9.7, "quadrupole_coupling_mm_per_s": -2.25, "Vzz_1e21_V_per_m2": 5.13, "asymmetry": 0.24, "Vzz_axis": "at 60° to its shortest bond (to F)", "contact_hyperfine_field_T": null}}}, "ground_state": {"method": "r²SCAN+U+rVV10", "program": "dft", "energy_above_hull_meV_per_atom": 0, "magnetic_order": "antiferromagnetic"}, "notes_on_the_results": {"notes": ["At Sb the calculation gives a contact hyperfine field of size 2.3 T.", "By Löwdin's projections, Sb's valence shell holds 0.88 s and 1.45 p electrons, of which the p orbital along the axis of Vzz holds 0.48 electrons, and the two across it 0.49 each on average. These counts move charge from anions to cations, so they compare only between sites with like neighbours, and to about 0.03 electron. In our tests an imbalance of under 0.2 electron followed the gradient poorly. In a few test crystals an s electron was worth about −19 mm/s of shift, and a p electron +1.", "The remaining notes are on the crystal's structure and ground state.", "The electrons with a U may settle in several states, and this is the lowest that a search found in this cell."]}, "run_times": {"this_property": ["r²SCAN+rVV10 single point, 3 runs (30 atoms, spin-polarised): from 41 s (30 k-points) to 2.1 min (120 k-points) on 16 vCPUs (AMD EPYC), summing to 4.5 min.", "r²SCAN+rVV10 single point with electric field gradients (30 atoms, 120 k-points, spin-polarised): 1.7 min on 16 vCPUs (AMD EPYC).", "Together these used 99 vCPU-minutes."]}}